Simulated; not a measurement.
{"series": "Binding of C₆H₄O₂²⁻, to give Fe(II) with n × catecholate, at a net charge of +2 − 2n", "what_changes": "the number of ligands, n", "about": "These values are gathered from the members' own records, and the series may have further members that aren't given here. A pair of members is compared in the methods that have both. The methods disagree on it if two put it in opposite orders, each by more than any stated margin, and it's otherwise too close to tell if one is within that margin. Signs are counted likewise. A percentage is null where the mean size is within the margin. Agreement between methods doesn't show that they're right.", "quantities": [{"quantity": "log₁₀ K of binding, with 12 outer waters", "methods_and_checks": ["Single points in def2-TZVPD and SMD water, with any CCSD(T) in a local approximation (DLPNO) and near its basis limit, on B3LYP-D4's structures and vibrations of the lowest forms that a learned potential proposed, at 25 °C. Any CCSD(T) has ωB97M-V's outer waters. All methods share their arrangements, which scatter by about 6 kJ/mol a solute, so small differences between members may be chance. Against 553 binding constants that were measured, or follow from measured constants, ωB97M-V's values with 12 outer waters were 2.5 powers of ten off on average (50% of their mean size), with a mean error of +1.8. The other methods' average misses were: PBE0-D3(BJ) 3.3, r²SCAN-D4 2.9, CCSD(T) 2.5 (on 131). Between like-charged cases that differ only in the ion or the ligand, the 2741 changes were off by 67% of their measured mean size, and 92% of the 1754 of a power of ten or more had the right sign. Within one oxidation state, the 2708 changes were off by 67% of their measured mean size, and 92% of the 1736 of a power of ten or more had the right sign. The check of ωB97M-V, whose marks were 2 powers of ten, 50% and 85%, was missed."], "members": [{"member": "n = 1", "note": "[Fe(H₂O)₆]²⁺ + C₆H₄O₂²⁻ ⇌ [Fe(C₆H₄O₂)(H₂O)₄] + 2 H₂O.", "ωB97M-V": 14.9, "PBE0-D3(BJ)": 15.0, "r²SCAN-D4": 14.4}, {"member": "n = 2", "note": "[Fe(C₆H₄O₂)(H₂O)₄] + C₆H₄O₂²⁻ ⇌ [Fe(C₆H₄O₂)₂(H₂O)]²⁻ + 3 H₂O.", "ωB97M-V": 4.9, "PBE0-D3(BJ)": 6.5, "r²SCAN-D4": 4.9}], "agreement": {"margin": 0.5, "all methods": {"on_each_member's_sign": {"agree": 2, "disagree": 0}, "on_each_pair's_order": {"agree": 1, "disagree": 0}}, "PBE0-D3(BJ) against ωB97M-V": {"on_each_member's_sign": {"agree": 2, "disagree": 0}, "on_each_pair's_order": {"agree": 1, "disagree": 0}, "mean_difference": 0.85, "mean_absolute_difference_as_percent_of_the_mean_size": 8.6, "mean_absolute_difference_in_changes_between_members_as_percent_of_their_mean_size": 15.0}, "r²SCAN-D4 against ωB97M-V": {"on_each_member's_sign": {"agree": 2, "disagree": 0}, "on_each_pair's_order": {"agree": 1, "disagree": 0}, "mean_difference": -0.25, "mean_absolute_difference_as_percent_of_the_mean_size": 2.5, "mean_absolute_difference_in_changes_between_members_as_percent_of_their_mean_size": 5.0}}}, {"quantity": "log₁₀ K of binding, with no outer waters", "methods_and_checks": ["Single points in def2-TZVPD and SMD water, with any CCSD(T) in a local approximation (DLPNO) and near its basis limit, on B3LYP-D4's structures and vibrations of the lowest forms that a learned potential proposed, at 25 °C. Each species' form was chosen by ωB97M-V, allowing for outer waters, and so needn't be its lowest without them, or in another method. Against 553 binding constants that were measured, or follow from measured constants, ωB97M-V's values with no outer waters were 9.3 powers of ten off on average (185% of their mean size), with a mean error of +9.3. The other methods' average misses were: PBE0-D3(BJ) 10.0, r²SCAN-D4 10.1, LC-ωPBE-D3(BJ) 10.4, CCSD(T) 9.1 (on 188). Between like-charged cases that differ only in the ion or the ligand, the 2741 changes were off by 121% of their measured mean size, and 93% of the 1754 of a power of ten or more had the right sign. Within one oxidation state, the 2708 changes were off by 120% of their measured mean size, and 93% of the 1736 of a power of ten or more had the right sign. The check of ωB97M-V, whose marks were 2 powers of ten, 50% and 85%, was missed."], "members": [{"member": "n = 1", "note": "[Fe(H₂O)₆]²⁺ + C₆H₄O₂²⁻ ⇌ [Fe(C₆H₄O₂)(H₂O)₄] + 2 H₂O.", "ωB97M-V": 24.1, "PBE0-D3(BJ)": 24.0, "r²SCAN-D4": 25.0, "LC-ωPBE-D3(BJ)": 24.8}, {"member": "n = 2", "note": "[Fe(C₆H₄O₂)(H₂O)₄] + C₆H₄O₂²⁻ ⇌ [Fe(C₆H₄O₂)₂]²⁻ + 4 H₂O.", "ωB97M-V": 20.0, "PBE0-D3(BJ)": 20.6, "r²SCAN-D4": 21.2, "LC-ωPBE-D3(BJ)": 21.7}], "agreement": {"margin": 0.5, "all methods": {"on_each_member's_sign": {"agree": 2, "disagree": 0}, "on_each_pair's_order": {"agree": 1, "disagree": 0}}, "PBE0-D3(BJ) against ωB97M-V": {"on_each_member's_sign": {"agree": 2, "disagree": 0}, "on_each_pair's_order": {"agree": 1, "disagree": 0}, "mean_difference": 0.25, "mean_absolute_difference_as_percent_of_the_mean_size": 1.6, "mean_absolute_difference_in_changes_between_members_as_percent_of_their_mean_size": 17.1}, "r²SCAN-D4 against ωB97M-V": {"on_each_member's_sign": {"agree": 2, "disagree": 0}, "on_each_pair's_order": {"agree": 1, "disagree": 0}, "mean_difference": 1.05, "mean_absolute_difference_as_percent_of_the_mean_size": 4.8, "mean_absolute_difference_in_changes_between_members_as_percent_of_their_mean_size": 7.3}, "LC-ωPBE-D3(BJ) against ωB97M-V": {"on_each_member's_sign": {"agree": 2, "disagree": 0}, "on_each_pair's_order": {"agree": 1, "disagree": 0}, "mean_difference": 1.2, "mean_absolute_difference_as_percent_of_the_mean_size": 5.4, "mean_absolute_difference_in_changes_between_members_as_percent_of_their_mean_size": 24.4}}}, {"quantity": "the product's shortest bond from the centre to that ligand, in Å", "methods_and_checks": ["B3LYP-D4 in C-PCM water, with no outer waters. Each species' form was chosen by ωB97M-V, allowing for outer waters, and so needn't be its lowest without them, or in another method."], "members": [{"member": "n = 1", "note": "In [Fe(C₆H₄O₂)(H₂O)₄].", "B3LYP-D4": 2.048}, {"member": "n = 2", "note": "In [Fe(C₆H₄O₂)₂]²⁻.", "B3LYP-D4": 2.017}]}]}